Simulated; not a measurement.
{"film": "W", "face": "W(110)", "precursor": "W(CH3)6", "co_reactants": ["CH3CH2OH"], "about": "A calculated cycle of thermal atomic layer deposition (ALD), in growth on one face of the film itself, so it says nothing of nucleation on another material. Its values are calculated, and use a measurement only where they say so. The precursor and the process may never have been tried, and volatility wasn't calculated. * marks an adsorbed species, (g) a gas and (s) a solid. Formulas show which atoms are joined, and no multiple bonds.", "caveat": "In rev-vdW-DF2's tests of this slab with Cl, CO and an adatom, a finer k-mesh than the energies' moved an energy of adsorption by up to 0.04 eV (2.1%), a wider cell (where the site was the same) by 0.010 eV (0.5%), and more held layers by 0.02 eV (0.8%), where the percentages are of those energies' mean size.", "series": ["Thermal ALD on W(110) with CH3CH2OH, in which the metal's precursor changes", "Thermal ALD on W(110) from W(CH3)6, in which the co-reactant changes", "Thermal ALD from W(CH3)6 and CH3CH2OH, in which the film or its face changes"], "conditions": "W(CH3)6 at 10 Pa for 2 s, then CH3CH2OH at 100 Pa for 10 s, each followed by 5 s in vacuum.", "method": {"slab": "The slab was cut from the crystal at rev-vdW-DF2's lattice (a = 3.172 Å), and is 6.7 Å thick, with its lowest 50% of atoms held.", "dft": "Plane-wave PAW DFT in our DFT code. Each adsorbed fragment and each step was calculated alone on a slab about 11 to 14 Å wide. Learned potentials proposed poses and paths, and rev-vdW-DF2 gave the structures and the adsorbates' harmonic vibrations. r²SCAN+rVV10, optB88-vdW and RPBE are single points on those. optB88-vdW is close kin to rev-vdW-DF2, so their agreement shows little. RPBE has no dispersion, and can leave a molecule unbound on those structures, which acts as a false barrier to its landing, so its kinetics means little for bulky precursors.", "network": "The steps were listed by rule: the loss of each ligand, the scissions of small fragments, chosen transfers of H and of ligands, and the ways to volatile products. A step outside that list may be faster. A metal complex or silane that any of our cycles doses is taken only in the pose in which it lands, even where a step makes it on the face. Some have a form that is lower by 0.2 to about 2 eV, so such a step can be far too slow. A larger ligand breaks down only by the one or two routes that a rough search with the learned potential PET-MAD found easiest, and takes H in one order. That choice matters: for one Ru precursor, adding other cycles' carbon fragments cut the growth 7 to 600 times, and the precursor's own deposition thousands of times.", "rates": "Harmonic transition-state theory, on the adsorbates' own modes less a saddle's lowest, with those under 50 cm⁻¹ raised to that, and ideal gases with their full entropy. There's no tunnelling, and equivalent paths count once. Diffusion and a molecule's landing in its adsorbed state are assumed to have no barrier. An atom joins or leaves a solid, with no barrier, as a bare adatom. On a flat face a lone one usually lies well above the solid, so the last ligand may leave more easily at a real step or island. A metal atom can also do so with one of the face's O, as at a kink, and in a further run with one halogen. Either can give etching, which may or may not be real. Where DFT's layers of a compound film's own elements, or of Al or Zn, gather into islands, atoms also pass straight between those and the solids, which can speed etching as well as growth, though a step's values are a lone adatom's. Other atoms first have to leave theirs.", "simulation": "Our own mean-field rate equations, with 15 sites a nm² and nothing fitted to measurements, ran from the clean face for up to 100 cycles. Residues can go on building up for thousands, so even a growth that isn't marked as still changing may later fall, or stop. By-products never return, one with a metal, Si or B but no C or H leaves no faster than its vapour pressure in that functional allows (where it isn't also a reactant, and the calculated solids and 100 Pa of O2 can make it up; RPBE's is often many powers of ten above the others', and can give false etching), and the face keeps its structure. In a cycle, residues stay on top and block the face, and a solid that their chemical potentials favour is only noted. The precursor was also run by itself, on the steps that all its cycles on this face share, and once more with its metal's carbides, nitrides, oxides and phosphides free to grow and one atomic layer of the film within reach. Any carbon of its own can also become graphite, with no barrier, in a third such run, and in no other. In those three its own O, and its N except on a nitride, are crowded as its other fragments are. No other solid has a surface of its own, so the model can miss the growth of an oxide that ends a real window. The cycles ended sooner only where they repeated exactly, or were very slow to integrate. Any others are marked as still changing if their deposit varied by over 5% plus 0.005 atoms a nm² in the last 30, unless they swing. A swing's mean can depend on the time steps. Bare foreign adatoms that are under 1e-20 a site name no solid, unless the face also holds islands of them, or bare carbon chains.", "crowding": "A fragment's binding weakens as in DFT's layers of it, or of one with the same two or more atoms other than H, and steeply beyond the densest, which a small cell can make too sharp for a large ligand. Any other, and NH3, is raised by the layer's spreading pressure times its van der Waals footprint, and if it's volatile by at most its binding. Any attraction in DFT's layers is left out, unless single atoms gather into islands. A gas with a calculated vapour pressure counts as volatile above 1e-4 Pa, a sharp switch that can itself start or stop the growth. Only this cycle's own layers lend their curves, so another cycle on this face may crowd the same fragment differently. A molecule that may lie on top of the layer takes almost no room, so one that evaporates slowly can pile up past a layer. A metal complex's saddle is raised as its reactants are, and any other by the mean of its two sides. There are no hydrogen bonds between unlike species, so NH3 and H2O are hindered too much. In 5678 of our rev-vdW-DF2 calculations of a fragment or a saddle in a layer of another, made after this rule was chosen, the mean rise was 0.52 eV, and 0.80 eV by this rule, whose mean error was 0.50 eV (77% of the rises' mean size). 40% of those layers were of O, CO, Cl or F, and 75% on pure metals. A full layer can jam, since a step's products need their whole size in it, which can give a false lack of growth. Growth can be very sensitive to those sizes: making one residue 7% smaller cut one cycle's a hundredfold, and giving fragments that differ only in H their own sizes, in place of one, moved some onsets by over 200 K, in several functionals alike. The model also assumes that H crowds only H, that bare metal atoms crowd only each other, that a co-reactant's own O, N, halogen, Si, B, Al or Zn species crowd only each other (but for O beside a halide or oxide precursor), and that all the rest crowd each other. In DFT's layers those groups do crowd each other. The assumption stands in for a real layer's defects and for reactions on top of it, so the groups' amounts can add up to more than a real face holds. One further run has a single group. Where a layer was calculated in two cells, and its lone fragment binds more strongly in the wider one than in the narrower, that gain is left out, as is any smaller repulsion."}, "checks_against_measurements": ["This model missed our pass mark against published processes (70% of each outcome right, and temperatures within 50 K, better than guessing their median and 75% in order). So did an earlier version, whose cases guided its changes. It ran at its own doses, on flat faces, and is fitted to no case, but wasn't built blind to any. Growth counted, self-limited or not, at any temperature that the paper tried, unless one foreign solid stayed favoured. The figures are rev-vdW-DF2's. Its new cases are too few for a pass. Of 6 processes that grew the metal, it grew it in 3, but all of those are just old cases with one more dose. In 6 that grew an oxide or a nitride, it grew no metal, but nothing else either. For 7 precursors, its temperatures of decomposition were a mean 219 K from the published ones (42% of the absolute temperature; +162 K with its sign), or 120 K (23%; +40 K) if their carbon can become graphite, against 85 K for guessing their median. Many of the published ones are only upper bounds, and one is disputed. On the old cases, which are no test of the changes, it grew the metal in 19 of the 24 that did (RPBE in 4, and rev-vdW-DF2 in 2 if every adsorbate crowds every other), and wrongly in 3 of the 11 that didn't. It was off by 78 K (16%; +58 K) in 18 lowest reported temperatures of growth, against 47 K for guessing, and by 267 K (50%; +255 K) in 8 of decomposition, or 126 K (24%; +37 K) with graphite, against 86 K. Temperatures outside 50 to 650 °C count as those ends, and without graphite 9 of the 15 precursors didn't decompose below 650 °C. Most of the processes that grew the metal burn the ligands of Ru, Rh or Ir, and none confirms the model's growth from a chloride, or of a silicide or an aluminide.", "The model also missed our pass mark on published processes for Co, Cu, Ni, Pt, W and four nitrides, with no silicide or aluminide among them. They were listed beforehand, but the model was then changed after runs on closely related cycles, and a few weren't calculated. In rev-vdW-DF2 it grew the metal in 13 of 15 that did (7 if every adsorbate crowds every other, and 4 in RPBE), though two of those were only a Cu precursor's own decomposition. The count stayed at 13 until more of nitrogen's steps were added, which made it 14, but that came after these results had been seen, so the gain is no test. It grew the metal in just 2 of 12 more that had been set aside as poorer tests. It grew a conducting nitride in 2 of 10 that did, and only from 450 °C. Of 28 that gave an oxide, another nitride or nothing, it wrongly grew the conductor in 11 (4 with that crowding), and nothing in 14. With O₂ or O₃ as the only co-reactant, all 12 processes of Co, Cu, Ni and W really gave oxides, but it gave the metal in 7. It was off by a mean 122 K (23% of the absolute temperature; +89 K with its sign) in 11 lowest reported temperatures of growth, most of all on the nitrides, against 79 K for guessing their median. In 11 temperatures of decomposition, many only bounds and none on Cu or Ni, it was off by 264 K (51%; +264 K), or 135 K (26%; +84 K) with graphite, against 66 K. Those figures count as 650 °C the 2 that didn't grow below that, and the 7 that didn't decompose (1 with graphite).", "Against the tabulated enthalpies of 26 whole reactions of 12 precursors (halides, carbonyls and RuO₄), for each molecule of precursor, the mean absolute error was 1.57 eV (47% of the mean size) in rev-vdW-DF2, 1.59 (47%) in r²SCAN+rVV10, 1.94 (57%) in optB88-vdW and 1.76 (52%) in RPBE. Every one was too far uphill in every method, so the methods' spread doesn't show this error. VASP repeated three of them in all but RPBE, and was a further 0.05 to 0.36 eV uphill (2% to 13% of the error). In rev-vdW-DF2, 93 differences between them of over 0.3 eV (5.1 on average) were 15% off, and 95% had the right sign. So rev-vdW-DF2 missed our pass mark (0.5 eV and 15%). For 3 that burn two precursors' ligands, the mean absolute error was 5.53 eV (8.9% of the mean size) in rev-vdW-DF2, 4.46 (7.1%) in r²SCAN+rVV10, 5.67 (9.1%) in optB88-vdW and 4.88 (7.8%) in RPBE. So rev-vdW-DF2 missed our pass mark (the same).", "Against 15 barriers of small molecules on Ru, Rh, Ir and NiAl, derived from measurements (three are those of functionals that match molecular beams, one of them RPBE), the mean absolute error was 0.41 eV (46% of the mean size) in rev-vdW-DF2, 0.50 (55%) in r²SCAN+rVV10, 0.35 (39%) in optB88-vdW and 0.16 (18%) in RPBE. On average rev-vdW-DF2 put the 7 from the gas 0.56 eV (77%) too low, the 5 splittings on the surface 0.29 eV (31%) too low and the 3 recombinations 0.28 eV (22%) too high. In rev-vdW-DF2, 29 differences between them of over 0.2 eV (0.87 on average) were 58% off, and 86% had the right sign. So rev-vdW-DF2 missed our pass mark (0.2 eV and 25%, with differences under 50% off and 85% right in sign). RPBE met it. Trends between faces are barely tested. No measured case had a halogen, a precursor or a large ligand, or was on Mo or a silicide.", "Against 9 binding energies of H, O and small molecules on Ru, Rh and Ir, derived from measurements, the mean absolute error was 0.33 eV (29% of the mean size) in rev-vdW-DF2, 0.49 (43%) in r²SCAN+rVV10, 0.33 (29%) in optB88-vdW and 0.29 (25%) in RPBE. In rev-vdW-DF2, all of them were too strong. RPBE's error is mostly that of NH₃ and two alkanes, which it binds too weakly or not at all. In rev-vdW-DF2, 7 differences between them of over 0.2 eV (0.61 on average) were 25% off, and 100% had the right sign. So rev-vdW-DF2 missed our pass mark (0.2 eV and 25%, with differences under 50% off and 85% right in sign). Trends between faces are barely tested. No measured case had a halogen, a precursor or a large ligand, or was on Mo or a compound."], "this_network": {"fragments": 49, "steps": {"with a saddle": 74, "with no saddle on their lowest proposed path": 1, "with an estimated top": 3}, "layers": 10}, "how_steps_are_given": "Each functional's list is the reaction energy and the barrier (electronic, in eV), and log10 of the rate constant per second at 200, 300 and 400 °C. All are for the bare face, and count from reactants that lie apart, so crowding changes them. A rate is the constant times each reactant's coverage, and a landing's is for one site at its dose's pressure. The bonds and the prefactor are rev-vdW-DF2's, and the prefactor goes with the electronic barrier at 300 °C. The lists of fastest steps rank only scissions, chosen transfers and desorption, and not additions or most other reverse steps, which may be faster.", "cycle": {"simulation": "rev-vdW-DF2's at 400 °C", "outcome": "no growth of W, with solid C favoured", "route": "A closed route for one unit of film, which doesn't run at any useful rate. It's pieced together from the commonest steps in any of that simulation's cycles, with a preference for taking up a co-reactant and for ordinary by-products.", "net": {"reaction": "W(CH3)6(g) + 3 CH3CH2OH(g) → W(s) + 3 CH3CHO(g) + 6 CH4(g)", "electronic energy, and free energy at 200, 300 and 400 °C with each gas at 1 bar, in eV": {"rev-vdW-DF2": [-4.59, -8.16, -8.82, -9.47], "r²SCAN+rVV10": [-4.41, -7.98, -8.64, -9.29], "optB88-vdW": [-4.48, -8.05, -8.71, -9.36], "RPBE": [-5.49, -9.06, -9.72, -10.37]}, "agreement": "The functionals agree on the sign at 300 °C, where they differ by up to 1.08 eV, or 12% of its mean size.", "by_other_methods": {"about": "Enthalpy at 298 K, partly from measurement. The gases and the solid's free atoms are in each method, in Gaussians, with rev-vdW-DF2's vibrations. The atoms condense by their elements' measured enthalpies of sublimation (CRC Handbook, 2000), and a compound forms from its elements in rev-vdW-DF2. It has no spin–orbit coupling, whose lowering of a heavy atom would put deposition further downhill. No rate or simulation uses it. Against the tabulated enthalpies of 12 reductions of gaseous halides and oxides by H₂, the mean absolute error was 0.46 eV (20% of the mean size) in ωB97M-V, 0.55 (23%) in ωB97M(2) and 0.35 (15%) in CCSD(T). So ωB97M-V missed our pass mark (0.5 eV and 15%). On the 26 reactions by which the slabs' methods were checked, the mean absolute error was 0.72 eV (21% of the mean size) in ωB97M-V, 0.85 (25%) in ωB97M(2) and 0.32 (9.4%) in CCSD(T). On the 3 that burn ligands, the mean absolute error was 1.68 eV (2.7% of the mean size) in ωB97M-V, 1.68 (2.7%) in ωB97M(2) and 0.32 (2.1%) in CCSD(T) (on the 1 that gave a value). No scored case had Rh or Ir.", "enthalpy_at_25_°C_eV": {"CCSD(T)": -5.17, "ωB97M-V": -5.35, "ωB97M(2)": -4.92}}}, "doses": [{"dose": "W(CH3)6", "sum": "W(CH3)6(g) + 6 H* → W(s) + 6 CH4(g)", "steps": [{"step": "W(CH3)6(g) → W(CH3)6*", "rev-vdW-DF2": [-0.84, 0.0, 3.7, 3.6, 3.6], "r²SCAN+rVV10": [-1.05, 0.0, 3.7, 3.6, 3.6], "optB88-vdW": [-0.88, 0.0, 3.7, 3.6, 3.6], "RPBE": [0.32, 0.32, -3.2, -2.5, -2.0]}, {"step": "W(CH3)6* + H* → W(CH3)5* + CH4*", "note": "Its top isn't a converged saddle, but is held where a learned potential's was. In DFT further bonds parted beyond its top.", "rev-vdW-DF2": [-3.4, 0.3, 9.3, 9.8, 10.2], "r²SCAN+rVV10": [-3.56, 0.31, 9.2, 9.7, 10.1], "optB88-vdW": [-3.08, 0.32, 9.1, 9.7, 10.1], "RPBE": [-2.66, 0.39, 8.3, 9.0, 9.5], "log10_prefactor": 12.5}, {"step": "W(CH3)5* → W(CH3)4* + CH3*", "note": "Its lowest proposed path had no saddle. Any further barrier is the height of a pose on that path over the lowest one.", "rev-vdW-DF2": [-0.69, 0.07, 12.4, 12.5, 12.6], "r²SCAN+rVV10": [-0.83, 0.05, 12.6, 12.6, 12.7], "optB88-vdW": [-0.68, 0.04, 12.6, 12.7, 12.7], "RPBE": [-0.68, 0.0, 13.0, 13.0, 13.0], "log10_prefactor": 13.1}, {"step": "W(CH3)4* → W(CH3)3* + CH3*", "rev-vdW-DF2": [-0.65, 0.05, 12.5, 12.6, 12.7], "r²SCAN+rVV10": [-0.73, 0.03, 12.7, 12.8, 12.8], "optB88-vdW": [-0.64, 0.06, 12.5, 12.5, 12.6], "RPBE": [-0.88, 0.04, 12.6, 12.7, 12.7], "bonds_at_the_saddle": "W–C 2.95 Å", "log10_prefactor": 13.0}, {"step": "W(CH3)3* → W(CH3)2* + CH3*", "rev-vdW-DF2": [-0.95, 0.19, 10.7, 11.0, 11.3], "r²SCAN+rVV10": [-1.1, 0.2, 10.6, 10.9, 11.2], "optB88-vdW": [-0.83, 0.18, 10.8, 11.1, 11.4], "RPBE": [-0.74, 0.22, 10.4, 10.8, 11.1], "bonds_at_the_saddle": "W–C 2.71 Å", "log10_prefactor": 12.7}, {"step": "W(CH3)2* → W(CH3)* + CH3*", "rev-vdW-DF2": [0.28, 0.7, 5.6, 6.8, 7.7], "r²SCAN+rVV10": [0.23, 0.78, 4.7, 6.2, 7.2], "optB88-vdW": [0.28, 0.71, 5.5, 6.8, 7.7], "RPBE": [0.13, 0.8, 4.5, 6.0, 7.0], "bonds_at_the_saddle": "W–C 3.33 Å", "log10_prefactor": 13.0}, {"step": "W(CH3)* + H* → W* + CH4*", "note": "Its top isn't a converged saddle, but is held where a learned potential's was.", "rev-vdW-DF2": [0.5, 0.82, 3.4, 5.0, 6.2], "r²SCAN+rVV10": [0.73, 0.95, 2.1, 3.9, 5.2], "optB88-vdW": [0.44, 0.86, 3.1, 4.8, 5.9], "RPBE": [0.41, 0.88, 2.8, 4.5, 5.7], "log10_prefactor": 12.3}, {"step": "CH3* + H* → CH4*", "times": "4", "rev-vdW-DF2": [0.86, 1.56, -2.5, 0.6, 2.7], "r²SCAN+rVV10": [1.15, 1.82, -5.2, -1.7, 0.7], "optB88-vdW": [0.69, 1.47, -1.5, 1.3, 3.3], "RPBE": [0.42, 1.4, -0.8, 2.0, 3.9], "bonds_at_the_saddle": "C–H 1.50 Å", "log10_prefactor": 14.3}, {"step": "CH4* → CH4(g)", "times": "6", "rev-vdW-DF2": [0.12, 0.12, 11.3, 11.3, 11.3], "r²SCAN+rVV10": [0.15, 0.15, 11.0, 11.0, 11.1], "optB88-vdW": [0.15, 0.15, 10.9, 11.0, 11.0], "RPBE": [-0.07, 0.0, 13.0, 13.0, 12.7], "log10_prefactor": 12.4}, {"step": "W* → W(s)", "reaction_energy_eV": {"rev-vdW-DF2": -1.3, "r²SCAN+rVV10": -1.36, "optB88-vdW": -1.22, "RPBE": -1.2}}]}, {"dose": "CH3CH2OH", "sum": "3 CH3CH2OH(g) → 3 CH3CHO(g) + 6 H*", "steps": [{"step": "CH3CH2OH(g) → CH3CH2OH*", "times": "3", "rev-vdW-DF2": [-0.97, 0.0, 5.1, 5.0, 5.0], "r²SCAN+rVV10": [-1.13, 0.0, 5.1, 5.0, 5.0], "optB88-vdW": [-1.01, 0.0, 5.1, 5.0, 5.0], "RPBE": [-0.27, 0.0, 4.0, 3.7, 3.5]}, {"step": "CH3CH2OH* → CH3CH2O* + H*", "times": "3", "rev-vdW-DF2": [-1.52, 0.31, 10.9, 11.2, 11.4], "r²SCAN+rVV10": [-1.72, 0.31, 11.0, 11.3, 11.5], "optB88-vdW": [-1.5, 0.36, 10.4, 10.8, 11.1], "RPBE": [-1.25, 0.45, 9.4, 10.0, 10.4], "bonds_at_the_saddle": "O–H 1.20 Å", "log10_prefactor": 13.9}, {"step": "CH3CH2O* → CH3CHO* + H*", "times": "3", "rev-vdW-DF2": [-0.3, 0.82, 5.7, 7.0, 7.9], "r²SCAN+rVV10": [-0.48, 0.8, 5.9, 7.1, 8.0], "optB88-vdW": [-0.16, 0.92, 4.6, 6.1, 7.1], "RPBE": [-0.2, 0.93, 4.6, 6.0, 7.0], "bonds_at_the_saddle": "C–H 1.55 Å", "log10_prefactor": 14.2}, {"step": "CH3CHO* → CH3CHO(g)", "times": "3", "rev-vdW-DF2": [2.22, 2.22, -5.3, -1.3, 1.5], "r²SCAN+rVV10": [2.58, 2.58, -9.2, -4.5, -1.2], "optB88-vdW": [2.15, 2.15, -4.6, -0.7, 2.0], "RPBE": [1.23, 1.23, 5.2, 7.4, 8.9], "log10_prefactor": 18.2}]}]}, "competing_reactions": {"fastest_steps_of_each_reactant_and_ligand": {"W(CH3)6*": [{"step": "W(CH3)6* → W(CH3)5* + CH3*", "rev-vdW-DF2": [-4.26, 0.04, 11.7, 11.7, 11.8], "r²SCAN+rVV10": [-4.71, 0.02, 12.0, 12.0, 12.0], "optB88-vdW": [-3.77, 0.09, 11.2, 11.3, 11.4], "RPBE": [-3.08, 0.17, 10.4, 10.6, 10.8], "bonds_at_the_saddle": "W–C 2.31 Å", "log10_prefactor": 12.1}, {"step": "W(CH3)6* → W(CH2)(CH3)5* + H*", "rev-vdW-DF2": [-3.23, 0.41, 9.3, 9.9, 10.2], "r²SCAN+rVV10": [-3.65, 0.43, 9.1, 9.7, 10.1], "optB88-vdW": [-2.73, 0.47, 8.7, 9.3, 9.8], "RPBE": [-1.92, 0.58, 7.5, 8.3, 9.0], "bonds_at_the_saddle": "C–H 1.49 Å", "log10_prefactor": 13.5}, {"step": "W(CH3)6* + H* → W(CH3)5* + CH4*", "values": "as above"}, {"step": "W(CH3)6* → W(CH3)6(g)", "rev-vdW-DF2": [0.84, 0.84, 7.5, 9.0, 10.0], "r²SCAN+rVV10": [1.05, 1.05, 5.2, 7.1, 8.4], "optB88-vdW": [0.88, 0.88, 7.1, 8.7, 9.7], "RPBE": [-0.32, 0.0, 13.0, 13.1, 13.1], "log10_prefactor": 16.4}], "CH3CH2OH*": [{"step": "CH3CH2OH* → CH3CH2O* + H*", "values": "as above"}, {"step": "CH3CH2OH* → CH3CH2OH(g)", "rev-vdW-DF2": [0.97, 0.97, 6.6, 8.3, 9.4], "r²SCAN+rVV10": [1.13, 1.13, 4.9, 6.8, 8.1], "optB88-vdW": [1.01, 1.01, 6.2, 7.9, 9.1], "RPBE": [0.27, 0.27, 13.0, 13.1, 13.1], "log10_prefactor": 16.8}, {"step": "CH3CH2OH* → CH3CHOH* + H*", "rev-vdW-DF2": [-0.52, 0.66, 6.6, 7.6, 8.3], "r²SCAN+rVV10": [-0.7, 0.66, 6.7, 7.6, 8.3], "optB88-vdW": [-0.41, 0.76, 5.6, 6.7, 7.5], "RPBE": [-0.24, 0.86, 4.5, 5.9, 6.8], "bonds_at_the_saddle": "C–H 1.49 Å", "log10_prefactor": 13.4}], "CH3*": [{"step": "CH3* → CH2* + H*", "rev-vdW-DF2": [-0.43, 0.58, 8.4, 9.3, 10.0], "r²SCAN+rVV10": [-0.52, 0.62, 8.0, 8.9, 9.6], "optB88-vdW": [-0.39, 0.6, 8.1, 9.1, 9.7], "RPBE": [-0.39, 0.62, 8.0, 9.0, 9.7], "bonds_at_the_saddle": "C–H 1.69 Å", "log10_prefactor": 14.4}, {"step": "CH3* → CH3(g)", "rev-vdW-DF2": [2.71, 2.71, -11.5, -6.5, -3.1], "r²SCAN+rVV10": [2.76, 2.76, -11.9, -6.9, -3.4], "optB88-vdW": [2.58, 2.58, -10.0, -5.3, -2.1], "RPBE": [2.09, 2.09, -4.8, -1.1, 1.5], "log10_prefactor": 17.3}]}, "the_precursor_alone": {"about": "One dose and purge of the precursor on the clean face at 400 °C, in rev-vdW-DF2's simulation.", "gases_given_off_less_taken_up_per_nm2": {"H2(g)": 21, "W(CH3)6(g)": -2.3, "CH4(g)": 0.006}, "left_on_each_nm2": {"C2*": 7.0}, "one_of_its_routes": "W(CH3)6(g) → W(s) + 9 H2(g) + 3 C2*", "steps": [{"step": "W(CH3)6(g) → W(CH3)6*", "values": "as above"}, {"step": "W(CH3)6* → W(CH3)5* + CH3*", "values": "as above"}, {"step": "W(CH3)5* → W(CH3)4* + CH3*", "values": "as above"}, {"step": "W(CH3)4* → W(CH3)3* + CH3*", "values": "as above"}, {"step": "W(CH3)3* → W(CH3)2* + CH3*", "values": "as above"}, {"step": "W(CH3)2* → W(CH2)(CH3)* + H*", "rev-vdW-DF2": [-0.2, 0.4, 10.0, 10.6, 11.0], "r²SCAN+rVV10": [-0.32, 0.43, 9.7, 10.3, 10.8], "optB88-vdW": [-0.07, 0.43, 9.7, 10.3, 10.8], "RPBE": [-0.02, 0.44, 9.6, 10.2, 10.7], "bonds_at_the_saddle": "C–H 1.62 Å", "log10_prefactor": 14.1}, {"step": "W(CH2)(CH3)* → W(CH3)* + CH2*", "rev-vdW-DF2": [0.05, 0.59, 8.0, 9.2, 10.0], "r²SCAN+rVV10": [0.03, 0.58, 8.1, 9.3, 10.1], "optB88-vdW": [-0.04, 0.51, 8.9, 9.9, 10.6], "RPBE": [-0.25, 0.35, 10.6, 11.3, 11.8], "bonds_at_the_saddle": "W–C 2.98 Å", "log10_prefactor": 14.4}, {"step": "W(CH3)* → W(CH2)* + H*", "rev-vdW-DF2": [-0.41, 0.39, 8.5, 9.0, 9.4], "r²SCAN+rVV10": [-0.53, 0.47, 7.7, 8.3, 8.8], "optB88-vdW": [-0.24, 0.49, 7.5, 8.1, 8.6], "RPBE": [0.02, 0.7, 5.2, 6.3, 7.1], "bonds_at_the_saddle": "C–H 1.56 Å", "log10_prefactor": 12.5}, {"step": "W(CH2)* → W* + CH2*", "rev-vdW-DF2": [-0.39, 0.22, 10.5, 10.8, 11.1], "r²SCAN+rVV10": [-0.41, 0.2, 10.6, 11.0, 11.2], "optB88-vdW": [-0.41, 0.21, 10.5, 10.9, 11.2], "RPBE": [-0.43, 0.22, 10.4, 10.8, 11.1], "bonds_at_the_saddle": "W–C 3.13 Å", "log10_prefactor": 12.8}, {"step": "CH3* → CH2* + H*", "times": "4", "values": "as above"}, {"step": "CH2* → CH* + H*", "times": "6", "rev-vdW-DF2": [-0.88, 0.18, 11.9, 12.1, 12.2], "r²SCAN+rVV10": [-1.08, 0.09, 12.8, 12.9, 12.9], "optB88-vdW": [-0.86, 0.22, 11.4, 11.7, 11.9], "RPBE": [-0.92, 0.15, 12.2, 12.3, 12.5], "bonds_at_the_saddle": "C–H 1.46 Å", "log10_prefactor": 13.7}, {"step": "CH* → C* + H*", "times": "6", "rev-vdW-DF2": [0.11, 1.28, 0.6, 2.8, 4.4], "r²SCAN+rVV10": [0.01, 1.27, 0.7, 2.9, 4.4], "optB88-vdW": [0.17, 1.33, 0.1, 2.3, 4.0], "RPBE": [0.25, 1.32, 0.2, 2.5, 4.1], "bonds_at_the_saddle": "C–H 1.58 Å", "log10_prefactor": 14.1}, {"step": "2 C* → C2*", "times": "3", "rev-vdW-DF2": [-0.17, 1.71, -4.8, -1.7, 0.5], "r²SCAN+rVV10": [-0.07, 1.87, -6.5, -3.1, -0.7], "optB88-vdW": [-0.24, 1.65, -4.1, -1.1, 1.0], "RPBE": [-0.37, 1.5, -2.5, 0.2, 2.2], "bonds_at_the_saddle": "C–C 2.04 Å", "log10_prefactor": 13.4}, {"step": "2 H* → H2*", "times": "9", "rev-vdW-DF2": [1.03, 1.07, 2.5, 4.6, 6.0], "r²SCAN+rVV10": [1.21, 1.23, 0.6, 3.0, 4.8], "optB88-vdW": [1.0, 1.05, 2.8, 4.7, 6.1], "RPBE": [1.01, 1.06, 2.7, 4.7, 6.1], "bonds_at_the_saddle": "H–H 1.05 Å", "log10_prefactor": 14.0}, {"step": "H2* → H2(g)", "times": "9", "rev-vdW-DF2": [0.43, 0.43, 10.3, 11.0, 11.5], "r²SCAN+rVV10": [0.58, 0.58, 8.8, 9.7, 10.4], "optB88-vdW": [0.37, 0.37, 11.0, 11.5, 11.9], "RPBE": [0.25, 0.25, 12.2, 12.6, 12.8], "log10_prefactor": 14.8}, {"step": "W* → W(s)", "values": "as above"}]}, "by_thermodynamics": {"about": "Each reactant's most favourable overall reaction by itself or with the film, whatever its rate, among the calculated solids and this network's gases, by rev-vdW-DF2's free energy at 300 °C.", "W(CH3)6": {"reaction": "5 W(s) + W(CH3)6(g) → 6 WC(s) + 9 H2(g)", "electronic energy, and free energy at 200, 300 and 400 °C with each gas at 1 bar, in eV": {"rev-vdW-DF2": [-3.92, -9.65, -10.49, -11.33], "r²SCAN+rVV10": [-2.99, -8.71, -9.55, -10.39], "optB88-vdW": [-3.48, -9.2, -10.04, -10.88], "RPBE": [-1.57, -7.3, -8.13, -8.98]}, "agreement": "The functionals agree on the sign at 300 °C, where they differ by up to 2.36 eV, or 25% of its mean size."}, "CH3CH2OH": {"reaction": "2.362 W(s) + CH3CH2OH(g) → 0.02128 W17O47(s) + 2 WC(s) + 3 H2(g)", "electronic energy, and free energy at 200, 300 and 400 °C with each gas at 1 bar, in eV": {"rev-vdW-DF2": [-1.23, -2.7, -2.87, -3.05], "r²SCAN+rVV10": [-1.01, -2.49, -2.66, -2.83], "optB88-vdW": [-1.32, -2.79, -2.96, -3.14], "RPBE": [-0.2, -1.67, -1.84, -2.02]}, "agreement": "The functionals agree on the sign at 300 °C, where they differ by up to 1.12 eV, or 43% of its mean size."}}, "decomposition_in_the_gas": {"method": "Single points in Gaussian bases in our DFT code, on PBE0-D3(BJ) structures, for the single steps that a search with the learned potential OrbMol-v2 found likeliest. Saddles have transition-state theory's rates, and bonds that break without one a ceiling, from rejoining at every collision. The rates are for 10 Pa of the vapour in 100 Pa of N2, and are forward ones alone, so less is lost where the products rejoin. Surfaces, chains and routes of several steps aren't counted, and can be far faster. Against 5 measured rates of silanes' and aluminium alkyls' eliminations at high pressure, the rates were off by a mean factor of 18.1 in ωB97M-V, 19.8 in PBE0-D3(BJ) and 86.0 in r²SCAN-D4. As free-energy barriers, in ωB97M-V, 8 differences between them of over 0.2 eV (0.68 on average) were 29% off, and 100% had the right sign. So ωB97M-V missed our pass mark (tenfold, with differences under 50% off and 85% right in sign). No transition metal's rate was checked, nor the slowing at low pressure. These rates aren't in the simulation.", "W(CH3)6": {"fastest_at_400_°C": "W(CH3)6 → W(CH3)5 + CH3", "log10 of a ceiling on the calculated channels' forward rate per second at 200, 300 and 400 °C": {"ωB97M-V": [3.1, 5.5, 6.3], "PBE0-D3(BJ)": [3.7, 5.7, 6.4], "r²SCAN-D4": [4.3, 5.9, 6.5], "ωB97M(2)": [1.8, 4.8, 6.1], "CCSD(T)": [2.6, 5.3, 6.2]}}, "CH3CH2OH": {"fastest_at_400_°C": "CH3CH2OH → C2H4 + H2O", "log10 of the calculated channels' forward rate per second at 200, 300 and 400 °C": {"ωB97M-V": [-16.4, -11.2, -7.5], "PBE0-D3(BJ)": [-16.1, -10.9, -7.2], "r²SCAN-D4": [-14.7, -9.7, -6.2], "ωB97M(2)": [-16.9, -11.6, -7.8], "CCSD(T)": [-17.1, -11.8, -7.9]}}}}, "simulated_growth": {"about": "Simulated every 25 °C. Growth is the metal's atoms a nm² in the last cycle, and counts from 0.15. It's unlimited, as in chemical vapour deposition, if it's over 30 or if a dose of the precursor by itself still deposits over a quarter as much after 200 to 1,900 s of it, on the shared steps, which lack any traps or routes that this cycle's add. That deposit may then still be changing, by tenfold or more. What one reactant deposits otherwise is named at about that share, and etching is a net loss of the metal. Such rates assume an endless supply of gas. Self-limited growth needn't be saturated, since the cycle may clear the residues that stop a reactant by itself. A window is where growth is self-limited, the metal's share of the deposit is within 9 at.% of the film's, the precursor doesn't go on depositing with its residues, and no foreign solid is named. One is named only if it's favoured at the end of every dose (in unlimited growth, of the precursor's), among the elements and the incomplete set of compounds, nearly all binary, that were calculated. The face also has to hold over one atom a nm² of each of its foreign elements, even if only in whole ligands, so a solid may be favoured within a window too. Of several, the one that gains most for each of its atoms is named, though another may be more stable. All four functionals put every checked deposition from a halide, a carbonyl or RuO4 too far uphill, by about half of its enthalpy's mean size, so a lack of growth, or etching, may be false even where they agree.", "doubt": "The precursor's carbon has no sink in the model's main runs, so any that stays shuts the face, and limits the growth by assumption. A lack of deposition by the precursor alone, or a window's upper end, is therefore no sign that it's stable. In the other limit, if its carbon can also become graphite with no barrier, which may be too easy, the precursor alone first goes on depositing at 100 °C in rev-vdW-DF2. Only bare C atoms and chains become graphite, so any other fragments can jam the face, and delay that by over 100 K.", "rev-vdW-DF2": {"outcomes": {"50 to 650 °C": "no growth of W, with solid C favoured"}, "°C": [100, 150, 200, 250, 300, 350, 400], "W in a cycle": [0, 0, 0, 0, 0, 0, 0], "W from the precursor alone, with no sink for its carbon": [0, 0, 0, 0, 0, 0, 0], "W from the precursor alone, if its residues can form solids, and its carbon graphite, with no barrier": [0.99, 6.3, 6.4, 5.9, 5.5, 5.4, 5.5], "C left in broken ligands by its first dose": [14, 14, 13, 13, 14, 14, 14], "at_400_°C_where_the_cycles_give_no_growth": {"left_on_each_nm2": {"C2*": 7.0}}}, "r²SCAN+rVV10": {"outcomes": {"50 to 650 °C": "no growth of W, with solid C favoured"}, "°C": [100, 150, 200, 250, 300, 350, 400], "W in a cycle": [0, 0, 0, 0, 0, 0, 0], "W from the precursor alone, with no sink for its carbon": [0, 0, 0, 0, 0, 0, 0], "W from the precursor alone, if its residues can form solids, and its carbon graphite, with no barrier": [0.026, 2.0, 8.6, 8.2, 7.7, 7.4, 7.4], "C left in broken ligands by its first dose": [14, 14, 14, 14, 14, 14, 14], "at_400_°C_where_the_cycles_give_no_growth": {"left_on_each_nm2": {"C2*": 7.0}}}, "optB88-vdW": {"outcomes": {"50 to 650 °C": "no growth of W, with solid C favoured"}, "°C": [100, 150, 200, 250, 300, 350, 400], "W in a cycle": [0, 0, 0, 0, 0, 0, 0], "W from the precursor alone, with no sink for its carbon": [0, 0, 0, 0, 0, 0, 0], "W from the precursor alone, if its residues can form solids, and its carbon graphite, with no barrier": [0.73, 4.9, 5.8, 5.2, 4.7, 4.4, 4.3], "C left in broken ligands by its first dose": [13, 14, 13, 13, 14, 14, 14], "at_400_°C_where_the_cycles_give_no_growth": {"left_on_each_nm2": {"C2*": 7.0}}}, "RPBE": {"outcomes": {"50 to 600 °C": "no growth of W, with solid WC favoured", "625 to 650 °C": "no growth of W, with solid C favoured"}, "°C": [100, 150, 200, 250, 300, 350, 400], "W in a cycle": [0, 0, 0, 0, 0, 0, 0], "W from the precursor alone, with no sink for its carbon": [0, 0, 0, 0, 0, 0, 0], "W from the precursor alone, if its residues can form solids, and its carbon graphite, with no barrier": [0, 0, 0, 0, 0, 0, 0], "C left in broken ligands by its first dose": [0, 0, 0, 0, 0, 0, 0.0089], "at_400_°C_where_the_cycles_give_no_growth": {"left_on_each_nm2": {"C2*": 5.6, "O*": 5.5, "C*": 0.064}, "most_limiting_step": "The face is still slowly filling with C, of which the doses remove less than they bring."}}, "rev-vdW-DF2, if every adsorbate crowds every other": {"50 to 75 °C": "no growth of W, with solid WC favoured", "100 to 225 °C": "no growth of W, with solid C favoured", "250 to 550 °C": "no growth of W, with solid WC favoured", "575 °C": "no growth of W, with solid C favoured", "600 °C": "no growth of W, with solid WC favoured", "625 to 650 °C": "no growth of W, with solid C favoured"}}, "one_simulated_cycle": {"about": "Cycle 100 of rev-vdW-DF2's simulation at 400 °C, on each nm². Only the largest amounts are given.", "doses": [{"dose": "W(CH3)6", "gases_given_off_less_taken_up": {}, "left_after_its_purge": {"C2*": 7.0}}, {"dose": "CH3CH2OH", "gases_given_off_less_taken_up": {}, "left_after_its_purge": {"C2*": 7.0}}]}, "simulated_window_up_to_400_°C": {"rev-vdW-DF2": "none", "r²SCAN+rVV10": "none", "optB88-vdW": "none", "RPBE": "none", "agreement": "No functional has one.", "rev-vdW-DF2, if every adsorbate crowds every other": "none"}}